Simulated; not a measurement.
{"formula": "RbSmMo2O8", "space_group": "Pbcn", "property": "point defect", "of": {"defect": "Mg on Sm's site"}, "method": {"name": "HSE06 supercell at one k-point, with the atoms held where r²SCAN left them after a search in PBEsol, and corrected for its size", "program": "VASP 6.6.1, with our DFT code for the band gap and the permittivities, and pydefect 0.10.1 for the correction", "known_error": "Only two deep acceptors' levels were checked, which were 0.06 and 0.13 eV deeper than measured; it binds localised holes less deeply than our study in r²SCAN, by up to 2 eV in the widest gaps."}, "notes": ["Charges from +1 to −1 were calculated, in a supercell of 96 atoms whose images lie 9.6 Å apart. There, at one mean-value k-point, away from Γ, VASP relaxed ten defect structures with PBEsol, and then, with r²SCAN, the best at each charge that the defect held. A relaxation stops, often at its first step in the second functional, once it is predicted to gain under 4 meV more in the first or 8 meV in the second, and that gain is counted. One that runs out of steps may have up to 50 meV left. The size correction (after Kumagai and Oba) uses a static permittivity taken as 6.3 to 10.8 by axis. In our DFT code's perturbation theory with r²SCAN a polar vibration is too near zero in frequency to fix the permittivity, and that vibration is taken as real and very soft.", "This Mg has no valence electron left to give once the defect's charge is −1, so at +1 the further holes are on the host's atoms. Only the nearest neighbours are listed, so longer bonds may be left out.", "The remaining notes are on the crystal's structure and ground state.", "Sm is calculated as trivalent, with its 4f electrons held in the core, so their moment and levels are left out. Its PAW file is pslibrary's, regenerated with an added f projector that was set by agreement with VASP.", "Sm's empty 4f level may really lie below the conduction band, and narrow the gap.", "The gap in r²SCAN is usually too narrow, unless a real 4f level lies inside it."], "caution": "Some of these results are doubtful; see the notes after them.", "values": {"host_band_gap_eV": 5.11, "stable_charges": [1, 0, -1], "transition_levels": [{"charges": "+1/0", "above_valence_band_eV": 0.75, "below_conduction_band_eV": 4.36}, {"charges": "0/-1", "above_valence_band_eV": 1.16, "below_conduction_band_eV": 3.95}]}, "structure": {"cell": {"a": 5.142, "b": 19.161, "c": 8.147}, "sites": [["Rb", "4c", 0, 0.2282, 0.25], ["Sm", "4c", 0, 0.9945, 0.25], ["Mo", "8d", 0.0208, 0.4011, 0.5134], ["O", "8d", 0.1017, 0.3174, 0.9783], ["O", "8d", 0.2253, 0.4037, 0.3393], ["O", "8d", 0.2473, 0.4641, 0.0019], ["O", "8d", 0.2369, 0.41, 0.6834]], "relaxed_in": "r²SCAN", "starting_structure": "a measured one from the Crystallography Open Database"}, "ground_state": {"method": "r²SCAN", "program": "our DFT code", "energy_above_hull_meV_per_atom": 0, "magnetic_order_without_4f_moments": "none"}, "notes_on_the_results": {"notes": ["VASP then ran HSE06 on three of the defect's structures and on the perfect cell, with the atoms held. Those are the states that were stable in r²SCAN or might become so, and the hybrid hasn't tested any other charge. The valence-band top is the perfect cell's highest level, moved by r²SCAN's step from its k-point to the true top, and the gap of 5.1 eV is HSE06's by our DFT code. The 4f electrons of Sm are held in the core, so any band edge, level or trapping that they would bring is left out.", "As the Fermi level rises through the gap, the defect's charge goes from +1 to 0, then −1. (+1/0) lies 0.75 eV above the valence-band top and 4.36 eV below the conduction-band bottom. (0/−1) lies 1.16 eV above the valence-band top and 3.95 eV below the conduction-band bottom.", "Counting from the valence-band top, the study from r²SCAN's energies, in the same gap, has (+1/0) unsettled at 0.16 eV; (0/−1) at 1.62 eV. That study's energy at a charge of 0 isn't plain r²SCAN's, whose self-interaction tends to spread a carrier. The trapped hole's energy is taken from its orbital, as calculated in the same structure without that carrier.", "At a charge of −1, it has 6 O at 2.07 to 2.28 Å, where Sm had 8 O at 2.34 to 2.55 Å (of which 2 O are now 3.08 to 3.21 Å away), and lies 0.4 Å off the site. At a charge of 0, with one unpaired electron and 61% of the atoms' spin on one O, it has 6 O at 2.03 to 2.21 Å, where Sm had 8 O at 2.34 to 2.55 Å (of which 2 O are now 3.17 Å away), and lies 0.5 Å off the site. At a charge of +1, it has 6 O at 2.00 to 2.24 Å, where Sm had 8 O at 2.34 to 2.55 Å (of which 2 O are now 3.51 Å away), and lies 0.5 Å off the site, and 8 O atoms have moved 0.7 to 0.9 Å off their sites, and two O have formed a bond of 1.53 Å.", "At a charge of +1, HSE06 leaves a force of 1.3 eV/Å, net of any in the perfect cell, on an atom, so that state might gain up to some tenths of an eV by relaxing. With self-interaction taken out, the study in r²SCAN traps a hole 1.62 eV from the valence-band top, at a charge of 0. Methods can differ by half an eV or more on such a carrier, even on one structure.", "In the study in r²SCAN, the last hole at a charge of +1 is bound hardly more deeply, if at all, than one that traps itself in the perfect crystal, which gains 0.86 eV with its self-interaction avoided. So it may belong or pass to the host, and that charge may not be stable. In such a compound of Mo, HSE06's gap may be too wide as well as too narrow, and the levels' depths err with it.", "The remaining notes are on the crystal's structure and ground state.", "Learned potentials relaxed some other structures of this formula and put them higher, and DFT didn't calculate them, so one may still be lower."]}, "run_times": {"this_property": ["Our DFT code, r²SCAN single point (48 atoms, 12 k-points): 25 s on 4 vCPUs (Intel Xeon).", "Our DFT code, HSE06 single point with band energies (48 atoms, 8 k-points, bands at 1 k-point): 2.6 min on 32 vCPUs (Intel Xeon).", "Our DFT code, r²SCAN single point with band energies (48 atoms, 24 k-points, bands at 4 k-points): 14 s on 16 vCPUs (AMD EPYC).", "Our DFT code, r²SCAN DFPT Γ-point phonons, permittivity and Born charges with their ground state (48 atoms, 12 k-points): 37 min on 16 vCPUs (Intel Xeon).", "pydefect, finite-size charge corrections, 28 runs: 2 to 5 s each on 4 vCPUs, summing to 91 s.", "Its runs, timed or not, include those on the perfect crystal, and the semilocal search for the defect's structures."]}}